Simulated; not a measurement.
{"formula": "ScCrRh4In2", "space_group": "P4/mmm", "property": "relaxed structure and formation energy", "method": {"name": "r²SCAN", "program": "dft", "known_error": "On magnetic metals in our tests, it missed measured formation enthalpies by 0.08 eV per atom and volumes by 2% on average. Its competing phases and elements may have used any of our builds. Put on one zero, their energies agreed within 0.13 meV per atom in nine of ten, but about one magnetic run in fifty ended in another state."}, "notes": ["A learned potential took the relaxation's first steps, and DFT finished it. No distortion of lower symmetry was looked for, except any that an order of spins or orbitals brings, so the crystal may be unstable against one.", "The hull is built from a list of measured and predicted phases of these elements, in the same method. Most of those were relaxed by a learned potential and then loosely by DFT, which in a few left the potential's cell as it was.", "In our tests the cohesive energies of 22 transition metals missed by 0.4 eV per atom on average, and a compound carries its elements' errors in proportion.", "The states at the Fermi level are averaged over about 0.1 eV.", "A label such as In1 counts that element's sites, in the structure's order.", "Our list of phases has no other structure of this formula, so none was compared.", "r²SCAN puts the magnetic metals Cr, Fe and Co too low in energy beside many of their compounds, so one that has been made can seem unstable, most of all where that element is among its competing phases. In our tests, the formation energies of CoSb, Co₂P, Zr₂Co, HfCo₂, FeGe, FeSi and Cr₃Si lay about 0.1 to 0.2 eV per atom above measured ones, but those of Pt's alloys with Cr or Fe (CrPt₃, FePt, FePt₃ and Fe₃Pt) lay about as far below.", "r²SCAN can give a metal moments that are too large, or that the real one lacks, and can choose the wrong order."], "structure": {"cell": {"a": 4.476, "c": 6.292}, "sites": [["Sc", "1a", 0, 0, 0], ["Cr", "1d", 0.5, 0.5, 0.5], ["Rh", "4i", 0, 0.5, 0.2576], ["In", "1b", 0, 0, 0.5], ["In", "1c", 0.5, 0.5, 0]], "relaxed_in": "r²SCAN", "before_relaxation": {"source": "a calculated one from the Open Quantum Materials Database", "space_group": "P4/mmm", "cell": {"a": 4.508, "c": 6.308}, "sites": [["Sc", "1a", 0, 0, 0], ["Cr", "1d", 0.5, 0.5, 0.5], ["Rh", "4i", 0, 0.5, 0.2601], ["In", "1b", 0, 0, 0.5], ["In", "1c", 0.5, 0.5, 0]]}}, "values": {"formation_energy_eV_per_atom": -0.629, "energy_above_hull_meV_per_atom": 3, "cohesive_energy_eV_per_atom": 4.89, "band_gap_eV": 0.0, "states_at_fermi_level_per_eV_per_atom": 0.49, "unenhanced_sommerfeld_coefficient_mJ_per_K2_per_mol_of_atoms": 1.16, "density_g_per_cm3": 9.72, "volume_Å3_per_atom": 15.76, "magnetic_order": "antiferromagnetic", "kind_of_order_is_decided_in_this_method": true, "net_moment_μB_per_formula_unit": 0.0, "dimensions_of_bonding": 3, "is_polar": false, "nearest_neighbours_Å": {"Cr–Rh": 2.71, "Rh–In": 2.71, "Sc–Rh": 2.76}, "neighbours": {"Sc": "8 Rh at 2.76 Å and 6 In (2 at 3.15 and 4 at 3.17 Å)", "Cr": "8 Rh at 2.71 Å and 6 In (2 at 3.15 and 4 at 3.17 Å)", "Rh": "2 Cr at 2.71 Å, 4 In (2 at 2.71 and 2 at 2.76 Å), 2 Sc at 2.76 Å and 6 Rh (1 at 3.05, 4 at 3.17 and 1 at 3.24 Å)", "In1": "8 Rh at 2.71 Å, 2 Sc at 3.15 Å and 4 Cr at 3.17 Å", "In2": "8 Rh at 2.76 Å, 2 Cr at 3.15 Å and 4 Sc at 3.17 Å"}, "lowest_mixture_of_other_formulas": [{"formula": "ScRh6In5", "space_group": "Cmmm", "share_of_atoms": 0.375, "formation_energy_eV_per_atom": -0.661, "structure_is_from": "Alexandria"}, {"formula": "ScRh2In", "space_group": "Fm-3m", "share_of_atoms": 0.375, "formation_energy_eV_per_atom": -0.926, "structure_is_from": "the Materials Project"}, {"formula": "CrRh", "space_group": "P4/mmm", "share_of_atoms": 0.25, "formation_energy_eV_per_atom": -0.15, "structure_is_by_analogy": true}], "energy_above_that_mixture_meV_per_atom": 3}, "notes_on_the_results": {"notes": ["The formation energy is relative to hcp Sc (ferromagnetic in r²SCAN, unlike the real metal; the moments lower that metal by about 40 meV per Sc atom), antiferromagnetic bcc Cr, fcc Rh and tetragonal In."]}, "run_times": {"relaxation_and_ground_state": ["The learned potential PET-OMat, first guess at the structure, which DFT may not use (8 atoms): 7 s on 4 vCPUs (AMD EPYC).", "r²SCAN single point, 6 runs (spin-polarised): from 10 s (8 atoms, 72 k-points) to 31 s (16 atoms, 128 k-points, light settings) on 4 vCPUs (AMD EPYC), summing to 2.2 min.", "r²SCAN single point, 4 runs (16 atoms, spin-polarised): from 11 s (128 k-points, light settings) to 27 s (336 k-points) on 16 vCPUs (AMD EPYC), summing to 64 s.", "r²SCAN relaxation, 2 runs (spin-polarised, 4 steps): 11 s (8 atoms, 294 k-points) and 21 s (16 atoms, 144 k-points) on 16 vCPUs (AMD EPYC).", "r²SCAN single point with band energies (16 atoms, 336 k-points, bands at 164 k-points, spin-polarised): 49 s on 16 vCPUs (AMD EPYC).", "Together these used 48 vCPU-minutes."]}}